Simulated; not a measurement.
{"series": "A molecule breaks one of a surface atom's bonds (the etchant: HF; the proton's relay: NH₃; the atom's end groups: F₃; the atom's bonds to the solid: 1; the earlier steps: 1 × HF; the kind of bond: one to the solid)", "what_changes": "the surface and its site", "about": "These values are gathered from the members' own records, and the series may have further members that aren't given here. A pair of members is compared in the methods that have both. The methods disagree on it if two put it in opposite orders, each by more than any stated margin, and it's otherwise too close to tell if one is within that margin. Signs are counted likewise. A percentage is null where the mean size is within the margin. Agreement between methods doesn't show that they're right.", "quantities": [{"quantity": "the adsorption energy, in eV", "methods_and_checks": ["Plane-wave PAW DFT on slabs in the DFT code, with no zero-point terms. A learned potential proposed the structures, r²SCAN+rVV10 converged them, and any other method is a single point on those. Where 17 saddles from the same search were set against experiments, mostly for small molecules on silicon and metals, r²SCAN+rVV10's energy from the gas was off by 0.38 eV on average (70% of their mean size), and too low in 16. Against seven measured activation energies of eliminations from silanes, halodisilanes and germanes in the gas, r²SCAN+rVV10 with zero-point terms was off by 0.18 eV on average (8%), and missed our mark on the changes between like reactions (0.28 eV off, or about 100% of their mean size). On those molecules ωB97M-V (7%) and CCSD(T) (5%) met our marks. The highest step of one atom's removal didn't predict the measured activation energies of eight whole etches of Si and SiO₂, and missed our mark. Three of those, all by halogens or their atoms, had a stage for which no path to a stable product was found, and the other five were off by 0.8 eV on average (about 80%). RPBE has no dispersion term, so can put a state that dispersion binds, as it does a large adsorbed molecule, far too high. The methods' agreement is therefore also counted without it. A value “on a cluster” is a hybrid's on the slab, corrected to the named method on a cluster that is cut from it, and so isn't independent of that hybrid's."], "members": [{"member": "amorphous SiO₂ with 4.1 OH per nm²; site 2; (*O)SiF₃; bond to *O (a back bond)", "note": "Its own record lists a doubt. Its path starts with one bond already parted, for which no saddle was located. In its adsorbed complex a proton is shared or has passed to a base.", "r²SCAN+rVV10": -1.71, "CCSD(T) on a cluster": -1.38, "HSE06-D3(BJ)": -1.6, "rev-vdW-DF2": -1.64, "RPBE": -1.05, "ωB97M-V": -1.47}, {"member": "α-quartz SiO₂(0001) with 9.7 geminal silanols per nm²; site 1; (*O)SiF₃; bond to *O (a back bond)", "note": "Its own record lists a doubt. In its adsorbed complex a proton is shared or has passed to a base.", "r²SCAN+rVV10": -1.46, "CCSD(T) on a cluster": -1.06, "HSE06-D3(BJ)": -1.35, "rev-vdW-DF2": -1.39, "RPBE": -0.67, "ωB97M-V": -1.18}], "agreement": {"margin": 0.03, "all methods but CCSD(T) on a cluster and RPBE": {"on_each_member's_sign": {"agree": 2, "disagree": 0}, "on_each_pair's_order": {"agree": 1, "disagree": 0}}, "all methods": {"on_each_member's_sign": {"agree": 2, "disagree": 0}, "on_each_pair's_order": {"agree": 1, "disagree": 0}}, "HSE06-D3(BJ) against r²SCAN+rVV10": {"on_each_member's_sign": {"agree": 2, "disagree": 0}, "on_each_pair's_order": {"agree": 1, "disagree": 0}, "mean_difference": 0.11, "mean_absolute_difference_as_percent_of_the_mean_size": 6.9, "mean_absolute_difference_in_changes_between_members_as_percent_of_their_mean_size": 0.0}, "rev-vdW-DF2 against r²SCAN+rVV10": {"on_each_member's_sign": {"agree": 2, "disagree": 0}, "on_each_pair's_order": {"agree": 1, "disagree": 0}, "mean_difference": 0.07, "mean_absolute_difference_as_percent_of_the_mean_size": 4.4, "mean_absolute_difference_in_changes_between_members_as_percent_of_their_mean_size": 0.0}, "ωB97M-V against r²SCAN+rVV10": {"on_each_member's_sign": {"agree": 2, "disagree": 0}, "on_each_pair's_order": {"agree": 1, "disagree": 0}, "mean_difference": 0.26, "mean_absolute_difference_as_percent_of_the_mean_size": 16.4, "mean_absolute_difference_in_changes_between_members_as_percent_of_their_mean_size": 16.0}, "CCSD(T) on a cluster against r²SCAN+rVV10": {"on_each_member's_sign": {"agree": 2, "disagree": 0}, "on_each_pair's_order": {"agree": 1, "disagree": 0}, "mean_difference": 0.365, "mean_absolute_difference_as_percent_of_the_mean_size": 23.0, "mean_absolute_difference_in_changes_between_members_as_percent_of_their_mean_size": 28.0}, "RPBE against r²SCAN+rVV10": {"on_each_member's_sign": {"agree": 2, "disagree": 0}, "on_each_pair's_order": {"agree": 1, "disagree": 0}, "mean_difference": 0.725, "mean_absolute_difference_as_percent_of_the_mean_size": 45.7, "mean_absolute_difference_in_changes_between_members_as_percent_of_their_mean_size": 52.0}}}, {"quantity": "the reaction energy, in eV", "methods_and_checks": ["Plane-wave PAW DFT on slabs in the DFT code, with no zero-point terms. A learned potential proposed the structures, r²SCAN+rVV10 converged them, and any other method is a single point on those. Where 17 saddles from the same search were set against experiments, mostly for small molecules on silicon and metals, r²SCAN+rVV10's energy from the gas was off by 0.38 eV on average (70% of their mean size), and too low in 16. Against seven measured activation energies of eliminations from silanes, halodisilanes and germanes in the gas, r²SCAN+rVV10 with zero-point terms was off by 0.18 eV on average (8%), and missed our mark on the changes between like reactions (0.28 eV off, or about 100% of their mean size). On those molecules ωB97M-V (7%) and CCSD(T) (5%) met our marks. The highest step of one atom's removal didn't predict the measured activation energies of eight whole etches of Si and SiO₂, and missed our mark. Three of those, all by halogens or their atoms, had a stage for which no path to a stable product was found, and the other five were off by 0.8 eV on average (about 80%). RPBE has no dispersion term, so can put a state that dispersion binds, as it does a large adsorbed molecule, far too high. The methods' agreement is therefore also counted without it. A value “on a cluster” is a hybrid's on the slab, corrected to the named method on a cluster that is cut from it, and so isn't independent of that hybrid's."], "members": [{"member": "amorphous SiO₂ with 4.1 OH per nm²; site 2; (*O)SiF₃; bond to *O (a back bond)", "note": "Its own record lists a doubt. In its adsorbed complex a proton is shared or has passed to a base. It's to the lowest product found. The path's own is +0.02 eV in r²SCAN+rVV10.", "r²SCAN+rVV10": -0.16, "CCSD(T) on a cluster": -0.12, "HSE06-D3(BJ)": -0.12, "rev-vdW-DF2": -0.23, "RPBE": -0.55, "ωB97M-V": -0.12}, {"member": "α-quartz SiO₂(0001) with 9.7 geminal silanols per nm²; site 1; (*O)SiF₃; bond to *O (a back bond)", "note": "Its own record lists a doubt. In its adsorbed complex a proton is shared or has passed to a base.", "r²SCAN+rVV10": -0.22, "CCSD(T) on a cluster": -0.23, "HSE06-D3(BJ)": -0.24, "rev-vdW-DF2": -0.38, "RPBE": -1.08, "ωB97M-V": -0.17}], "agreement": {"margin": 0.03, "all methods but CCSD(T) on a cluster and RPBE": {"on_each_member's_sign": {"agree": 2, "disagree": 0}, "on_each_pair's_order": {"agree": 1, "disagree": 0}}, "all methods": {"on_each_member's_sign": {"agree": 2, "disagree": 0}, "on_each_pair's_order": {"agree": 1, "disagree": 0}}, "HSE06-D3(BJ) against r²SCAN+rVV10": {"on_each_member's_sign": {"agree": 2, "disagree": 0}, "on_each_pair's_order": {"agree": 1, "disagree": 0}, "mean_difference": 0.01, "mean_absolute_difference_as_percent_of_the_mean_size": 15.8, "mean_absolute_difference_in_changes_between_members_as_percent_of_their_mean_size": 100.0}, "rev-vdW-DF2 against r²SCAN+rVV10": {"on_each_member's_sign": {"agree": 2, "disagree": 0}, "on_each_pair's_order": {"agree": 1, "disagree": 0}, "mean_difference": -0.115, "mean_absolute_difference_as_percent_of_the_mean_size": 60.5, "mean_absolute_difference_in_changes_between_members_as_percent_of_their_mean_size": 150.0}, "ωB97M-V against r²SCAN+rVV10": {"on_each_member's_sign": {"agree": 2, "disagree": 0}, "on_each_pair's_order": {"agree": 1, "disagree": 0}, "mean_difference": 0.045, "mean_absolute_difference_as_percent_of_the_mean_size": 23.7, "mean_absolute_difference_in_changes_between_members_as_percent_of_their_mean_size": 16.7}, "CCSD(T) on a cluster against r²SCAN+rVV10": {"on_each_member's_sign": {"agree": 2, "disagree": 0}, "on_each_pair's_order": {"agree": 1, "disagree": 0}, "mean_difference": 0.015, "mean_absolute_difference_as_percent_of_the_mean_size": 13.2, "mean_absolute_difference_in_changes_between_members_as_percent_of_their_mean_size": 83.3}, "RPBE against r²SCAN+rVV10": {"on_each_member's_sign": {"agree": 2, "disagree": 0}, "on_each_pair's_order": {"agree": 1, "disagree": 0}, "mean_difference": -0.625, "mean_absolute_difference_as_percent_of_the_mean_size": 328.9, "mean_absolute_difference_in_changes_between_members_as_percent_of_their_mean_size": 783.3}}}]}